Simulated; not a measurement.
{"formula": "Rb2AgVS4", "space_group": "Fddd", "property": "relaxed structure and ground state", "method": {"name": "revPBE", "program": "dft", "in_general": "The crystal is relaxed with density functional theory in a plane-wave PAW code, using revPBE, a GGA functional, with spin. DFT starts from a learned potential's guess (PET-MAD or PET-OMat) where that lies near the starting structure, and from the starting structure too where the guess goes far. A few collinear magnetic orders are tried wherever a moment survives, and the relaxation keeps the starting symmetry unless such an order lowers it. All this is at 0 K, for perfectly ordered crystals, without zero-point energy, spin–orbit coupling, a Hubbard U or long-range dispersion forces."}, "structure": {"origin_choice": 2, "cell": {"a": 5.921, "b": 14.166, "c": 24.632}, "sites": [["Rb", "16g", 0.125, 0.125, 0.4475], ["Ag", "8a", 0.125, 0.125, 0.125], ["V", "8b", 0.125, 0.125, 0.625], ["S", "32h", 0.0762, 0.2823, 0.9274]], "relaxed_in": "revPBE", "starting_structure": "a measured one from the Crystallography Open Database", "before_relaxation": {"space_group": "Fddd", "origin_choice": 2, "cell": {"a": 5.82, "b": 13.359, "c": 23.184}, "sites": [["Rb", "16g", 0.125, 0.125, 0.4451], ["Ag", "8a", 0.125, 0.125, 0.125], ["V", "8b", 0.125, 0.125, 0.625], ["S", "32h", 0.0785, 0.2775, 0.9302]]}}, "values": {"volume_Å3_per_atom": 32.28, "density_g_per_cm3": 2.94, "formation_energy_eV_per_atom": -0.959, "band_gap_eV": 1.38, "least_direct_gap_eV": 1.5, "magnetic_order": "none"}, "measured": ["Measured at an unlisted temperature: a = 5.820 Å, b = 13.359 Å and c = 23.184 Å (Bensch and Dürichen, Chemische Berichte, 1996; COD 1509519). The relaxed volume is 14.6% larger. In the measured cell, the relaxed fractional coordinates put every atom within 0.10 Å of its measured place."], "notes_on_the_results": {"notes": ["Relaxed Rb₂AgVS₄: space group Fddd, 16 atoms in the primitive cell, 32.28 Å³ per atom, 2.94 g/cm³", "Neighbours: Rb has 8 S at 3.51 to 3.97 Å. Ag has 4 S at 2.55 Å and 2 V at 2.96 Å [AgS₄ tetrahedron, angles 92 to 119°]. V has 4 S at 2.19 Å and 2 Ag at 2.96 Å [VS₄ tetrahedron, angles 106 to 114°]. S has 1 V at 2.19 Å, 1 Ag at 2.55 Å (V–S–Ag 77°) and 4 Rb at 3.51 to 3.97 Å.", "Formation energy: −0.959 eV per atom, from bcc Rb (space group Im-3m), fcc Ag (space group Fm-3m), bcc V (space group Im-3m) and orthorhombic S₈ (space group Fddd).", "Magnetism: no moments survive from a start with parallel spins.", "Band gap (revPBE): 1.38 eV, indirect, from a point near k = (0.5, 0, 0.04) to Γ. The least direct gap is 1.50 eV, at a point near k = (0.48, 0, 0). Here k is in the reciprocal axes of the conventional cell."]}, "run_times": {"this_calculation": ["revPBE single point, 2 runs (16 atoms): 16 s (80 k-points) and 20 s (20 k-points, spin-polarised) on 4 vCPUs (AMD EPYC).", "revPBE relaxation (16 atoms, 20 k-points, 7 steps): 21 s on 4 vCPUs (AMD EPYC).", "revPBE single point with band energies (16 atoms, 20 k-points, bands at 46 k-points): 7 s on 16 vCPUs (AMD EPYC).", "revPBE single point with band energies, 2 runs (16 atoms, 20 k-points): 32 s (bands at 35 k-points) and 38 s (bands at 45 k-points) on 4 vCPUs (AMD EPYC).", "Together these used 10 vCPU-minutes."]}}